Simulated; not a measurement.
{"formula": "Hf3SnC", "space_group": "Cmcm", "property": "orbital make-up of the electronic states", "method": {"name": "r²SCAN, with Löwdin's projections of the states", "program": "our DFT code", "known_error": "In our tests on 61 crystals, our DFT code and VASP agreed within 0.05 eV on a centre and 1 point on a share nine times in ten, but another choice of orbitals often changes a share by 10 to 60% of itself, and typically moves a centre by 0.1 eV, or by 0.3 for an early metal's d and 0.7 for a metal's p."}, "notes": ["Our DFT code projects the states on free atoms' orbitals, made orthogonal by Löwdin's method, and our own script averages over energy, so counts and shares are approximate.", "A shell's centre is the mean energy of the middle 80% of its filled states, over all its element's atoms, and its marks are the means around their 10% and 90% points. Its count includes its share of the bonds, so a formally empty shell has one too.", "Energies are from the Fermi level, and states are counted down to −17 eV. A shell may have gaps between its marks, so its centre is a mean and needn't be a level. Weight in a distant band can pull a mark far out, and the centre too.", "Densities of states are of both spins, and are converged to about 5%, except beside narrow peaks and in dips. Those at the Fermi level are averaged over about 0.1 eV, so beside a steep edge they take in its tail.", "The rest of the states lies in shells that aren't named, such as most elements' outer s, or in no orbital, as between the atoms. Most metals' empty p shells aren't projected on, so their neighbours' counts and shares take in part of that weight.", "These states are calculated without spin–orbit coupling, which would split Hf 5d and Sn 5p."], "values": {"filled_shells": {"Hf 5d": {"electrons_per_atom": 3.0, "centre_eV": -2.48, "lower_mark_eV": null, "upper_mark_eV": -0.4}, "Sn 5s": {"electrons_per_atom": 1.3, "centre_eV": -8.29, "lower_mark_eV": -9.4, "upper_mark_eV": -4.7}, "Sn 5p": {"electrons_per_atom": 3.0, "centre_eV": -3.15, "lower_mark_eV": -5.7, "upper_mark_eV": -1.5}, "C 2p": {"electrons_per_atom": 3.3, "centre_eV": -3.67, "lower_mark_eV": -5.3, "upper_mark_eV": -2.4}}, "states_at_the_fermi_level_per_eV_per_atom": 0.41, "mean_states_per_eV_per_atom_in_ranges_from_the_fermi_level": {"−1.5 to 0 eV": 0.54, "−0.3 to 0 eV": 0.5, "0 to 0.3 eV": 0.41, "0 to 1.5 eV": 0.45}, "shares_at_the_fermi_level_percent": {"Hf 5d": 85, "Sn 5p": 6, "C 2p": 3, "Sn 5s": 1, "the rest": 5}, "states_at_the_fermi_level_per_eV_per_atom_of_its_element": {"Hf 5d": 0.59, "Sn 5s": 0.011, "Sn 5p": 0.13, "C 2p": 0.061}}, "structure": {"cell": {"a": 3.399, "b": 11.863, "c": 9.018}, "sites": [["Hf", "4c", 0, 0.0383, 0.25], ["Hf", "8f", 0, 0.3776, 0.0426], ["Sn", "4c", 0, 0.7456, 0.25], ["C", "4a", 0, 0, 0]], "relaxed_in": "r²SCAN", "starting_structure": "a calculated one from the Open Quantum Materials Database"}, "ground_state": {"method": "r²SCAN", "program": "our DFT code", "energy_above_hull_meV_per_atom": 0, "magnetic_order": "none"}, "notes_on_the_results": {"notes": ["Part of Hf 5d lies far down, among the s bands, which pull its lower mark down to −7.2 eV, so that isn't given as a value.", "Within 1.5 eV of the Fermi level the density of states, per eV and atom and averaged over about 0.1 eV, is highest (0.81) at −1.20 eV. It stays above half of that from −1.43 to +0.83 eV. Within 1.5 eV of the Fermi level it is lowest (0.33) at +1.00 eV."]}, "run_times": {"this_property": ["Our DFT code, r²SCAN single point with density of states (10 atoms, 484 k-points, 3,200-point k-mesh for the density of states): 67 s on 16 vCPUs (AMD EPYC)."]}}